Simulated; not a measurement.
{"material": "amorphous Si₀.₆Al₀.₄O₁.₅₄N₀.₁₇ on 4H-SiC", "family": "amorphous insulators on GaN and silicon carbide", "design": {"channel": "4H-SiC", "host": "Si", "guest": "Al", "share": 0.4, "nitrogen": 0.1}, "what": "one periodic stack of amorphous Si₀.₆Al₀.₄O₁.₅₄N₀.₁₇ and 4H-SiC(0001), with two interfaces", "formula": "Al16C120H24N8O72Si144", "method": "Quenched from the melt with the learned potential PET-MAD, and partly relaxed in r²SCAN with the channel's inner planes held. The barriers use this stack's line-up, HSE06 edges for the channel, and dielectric-dependent PBE0 edges for the vibrating glass. The channel is two mirrored halves, whose backs are capped with hydrogen and face each other across a gap.", "check_against_measurements": {"summary": "Barriers for holes were compared with 18 photoemission values from three groups, mostly of simple oxides on GaN. A change of insulator within one group's values was 0.63 eV off, against 1.03 eV for predicting no change, but among the metal oxides alone it was hardly better than predicting no change. Barriers for electrons failed the same check (1.6 eV off, no better than no change), and oxynitrides, the interface's own dipole and the other properties are unchecked.", "properties": {"barrier for holes": {"bar": "missed, with an error in a change of 0.63 eV, where 0.5 was allowed and predicting no change gives 1.03", "least_change_taken_as_resolved": "0.65 eV"}}, "failed": {"barrier for electrons": "an error in a change of 1.63 eV, against a bar of 0.50 and 1.60 for predicting no change"}}, "known_limit": "Against 12 measured cases on GaN and SiC, ten of this method's conduction edges were within about 0.8 eV, as often high as low. MgO's was about 3 eV too low, and that of an oxide of Al and Ti 1.5 eV too high. So a change in the barrier for electrons between insulators was no better than predicting none.", "caveats": ["By our own rule, a cell is partly crystallised if its cations' strongest Bragg peak is over half a perfect crystal's. Glassy ones have 0.15 to 0.4 of it, and some lie between.", "The hybrid's gaps of these glasses can miss those of real films by about 2 eV either way. Silica's is 9.9 eV against a measured 8.9 (Afanas'ev and Stesmans, 2000), and MgO's barriers on GaN are 2.3 eV for holes and 0.1 for electrons, against a measured 1.2 and 2.8 (Supardan and colleagues, 2019)."], "against_photoemission": "This very pair wasn't compared. In the check's SiO₂ on 4H-SiC, the insulator's conduction edge over the channel's valence edge is 0.13 eV above one group's measured value, and the barrier for holes is 0.88 eV above one group's measured value. Nitrogen moves the valence edge, and this design may miss by another amount.", "quench_ps": 13.8, "partly_crystallised": false, "strongest_bragg_peak_of_the_cations": 0.275, "barriers_ev": {"electrons": 2.971, "holes": 1.751}, "r2scan_gap_at_one_k_point_ev": 2.54, "largest_force_left_ev_angstrom": 0.129, "structure_from_learned_potential": {"lattice_angstrom": [[9.228, 5.328, 0.0], [-9.228, 5.328, 0.0], [0.0, 0.0, 45.576]], "sites_fractional": [["Si", 0.994, 0.4965, 0.6039], ["Si", 0.174, 0.8404, 0.6031], ["Si", 0.0012, 0.9974, 0.5982], ["Si", 0.1691, 0.3339, 0.5995], ["Si", 0.3397, 0.6691, 0.6034], ["Si", 0.3408, 0.1706, 0.6006], ["Si", 0.4992, 0.5013, 0.6023], ["Si", 0.6677, 0.8416, 0.6018], ["Si", 0.5071, 0.0052, 0.601], ["Si", 0.6695, 0.3386, 0.6001], ["Si", 0.8401, 0.6733, 0.6024], ["Si", 0.8402, 0.168, 0.5982], ["C", 0.1673, 0.6658, 0.591], ["C", 0.3406, 0.0044, 0.5876], ["C", 0.1705, 0.1669, 0.587], ["C", 0.3351, 0.5012, 0.5876], ["C", 0.5015, 0.8369, 0.5873], ["C", 0.5029, 0.3384, 0.5873], ["C", 0.6677, 0.6705, 0.5901], ["C", 0.8348, 0.9991, 0.5858], ["C", 0.6723, 0.171, 0.5873], ["C", 0.8358, 0.5047, 0.5876], ["C", 0.005, 0.834, 0.5866], ["C", 0.0041, 0.3376, 0.5873], ["Si", 0.1663, 0.6661, 0.5476], ["Si", 0.3343, 0.0004, 0.5461], ["Si", 0.1677, 0.1666, 0.5455], ["Si", 0.3337, 0.5005, 0.5461], ["Si", 0.4998, 0.8338, 0.5461], ["Si", 0.5003, 0.3345, 0.5458], ["Si", 0.6666, 0.6673, 0.5469], ["Si", 0.8327, 0.9989, 0.5451], ["Si", 0.6671, 0.1671, 0.5457], ["Si", 0.8343, 0.5014, 0.5462], ["Si", 0.0009, 0.8328, 0.5457], ["Si", 0.001, 0.335, 0.5457], ["C", 0.1667, 0.5, 0.5324], ["C", 0.3333, 0.8333, 0.5324], ["C", 0.1667, 1.0, 0.5324], ["C", 0.3333, 0.3333, 0.5324], ["C", 0.5, 0.6667, 0.5324], ["C", 0.5, 0.1667, 0.5324], ["C", 0.6667, 0.5, 0.5324], ["C", 0.8333, 0.8333, 0.5324], ["C", 0.6667, 1.0, 0.5324], ["C", 0.8333, 0.3333, 0.5324], ["C", 0.0, 0.6667, 0.5324], ["C", 0.0, 0.1667, 0.5324], ["Si", 0.1667, 0.5, 0.4908], ["Si", 0.3333, 0.8333, 0.4908], ["Si", 0.1667, 1.0, 0.4908], ["Si", 0.3333, 0.3333, 0.4908], ["Si", 0.5, 0.6667, 0.4908], ["Si", 0.5, 0.1667, 0.4908], ["Si", 0.6667, 0.5, 0.4908], ["Si", 0.8333, 0.8333, 0.4908], ["Si", 0.6667, 1.0, 0.4908], ["Si", 0.8333, 0.3333, 0.4908], ["Si", 0.0, 0.6667, 0.4908], ["Si", 0.0, 0.1667, 0.4908], ["C", 0.1667, 0.6667, 0.477], ["C", 0.3333, 0.0, 0.477], ["C", 0.1667, 0.1667, 0.477], ["C", 0.3333, 0.5, 0.477], ["C", 0.5, 0.8333, 0.477], ["C", 0.5, 0.3333, 0.477], ["C", 0.6667, 0.6667, 0.477], ["C", 0.8333, 0.0, 0.477], ["C", 0.6667, 0.1667, 0.477], ["C", 0.8333, 0.5, 0.477], ["C", 0.0, 0.8333, 0.477], ["C", 0.0, 0.3333, 0.477], ["Si", 0.1667, 0.6667, 0.4355], ["Si", 0.3333, 0.0, 0.4355], ["Si", 0.1667, 0.1667, 0.4355], ["Si", 0.3333, 0.5, 0.4355], ["Si", 0.5, 0.8333, 0.4355], ["Si", 0.5, 0.3333, 0.4355], ["Si", 0.6667, 0.6667, 0.4355], ["Si", 0.8333, 0.0, 0.4355], ["Si", 0.6667, 0.1667, 0.4355], ["Si", 0.8333, 0.5, 0.4355], ["Si", 0.0, 0.8333, 0.4355], ["Si", 0.0, 0.3333, 0.4355], ["C", 1.0, 0.5, 0.4219], ["C", 0.1667, 0.8333, 0.4219], ["C", 0.0, 0.0, 0.4219], ["C", 0.1667, 0.3333, 0.4219], ["C", 0.3333, 0.6667, 0.4219], ["C", 0.3333, 0.1667, 0.4219], ["C", 0.5, 0.5, 0.4219], ["C", 0.6667, 0.8333, 0.4219], ["C", 0.5, 1.0, 0.4219], ["C", 0.6667, 0.3333, 0.4219], ["C", 0.8333, 0.6667, 0.4219], ["C", 0.8333, 0.1667, 0.4219], ["Si", 1.0, 0.5, 0.3803], ["Si", 0.1667, 0.8333, 0.3803], ["Si", 0.0, 0.0, 0.3803], ["Si", 0.1667, 0.3333, 0.3803], ["Si", 0.3333, 0.6667, 0.3803], ["Si", 0.3333, 0.1667, 0.3803], ["Si", 0.5, 0.5, 0.3803], ["Si", 0.6667, 0.8333, 0.3803], ["Si", 0.5, 1.0, 0.3803], ["Si", 0.6667, 0.3333, 0.3803], ["Si", 0.8333, 0.6667, 0.3803], ["Si", 0.8333, 0.1667, 0.3803], ["C", 0.1667, 0.6667, 0.3665], ["C", 0.3333, 0.0, 0.3665], ["C", 0.1667, 0.1667, 0.3665], ["C", 0.3333, 0.5, 0.3665], ["C", 0.5, 0.8333, 0.3665], ["C", 0.5, 0.3333, 0.3665], ["C", 0.6667, 0.6667, 0.3665], ["C", 0.8333, 0.0, 0.3665], ["C", 0.6667, 0.1667, 0.3665], ["C", 0.8333, 0.5, 0.3665], ["C", 0.0, 0.8333, 0.3665], ["C", 0.0, 0.3333, 0.3665], ["H", 0.1667, 0.6667, 0.343], ["H", 0.3333, 0.0, 0.343], ["H", 0.1667, 0.1667, 0.343], ["H", 0.3333, 0.5, 0.343], ["H", 0.5, 0.8333, 0.343], ["H", 0.5, 0.3333, 0.343], ["H", 0.6667, 0.6667, 0.343], ["H", 0.8333, 0.0, 0.343], ["H", 0.6667, 0.1667, 0.343], ["H", 0.8333, 0.5, 0.343], ["H", 0.0, 0.8333, 0.343], ["H", 0.0, 0.3333, 0.343], ["Si", 0.9992, 0.5073, 0.9997], ["Si", 0.1659, 0.8387, 0.0022], ["Si", 0.0034, 0.0077, 0.9976], ["Si", 0.1701, 0.3362, 0.0002], ["Si", 0.3353, 0.6662, 0.9997], ["Si", 0.3342, 0.1659, 0.0009], ["Si", 0.5006, 0.5038, 0.0015], ["Si", 0.668, 0.832, 0.9988], ["Si", 0.4918, 0.9964, 0.9992], ["Si", 0.6676, 0.3368, 0.0022], ["Si", 0.8374, 0.6739, 1.0], ["Si", 0.8195, 0.154, 0.999], ["C", 0.1673, 0.668, 0.013], ["C", 0.3323, 0.0005, 0.0156], ["C", 0.1678, 0.1693, 0.0136], ["C", 0.3337, 0.502, 0.0152], ["C", 0.501, 0.8346, 0.0126], ["C", 0.5006, 0.3358, 0.0141], ["C", 0.6686, 0.6674, 0.0142], ["C", 0.8345, 0.999, 0.0134], ["C", 0.661, 0.166, 0.0134], ["C", 0.8344, 0.5035, 0.0142], ["C", 0.9999, 0.8393, 0.0142], ["C", 0.9947, 0.3323, 0.01], ["Si", 0.1668, 0.6665, 0.0552], ["Si", 0.3332, 0.0001, 0.056], ["Si", 0.1665, 0.1666, 0.0551], ["Si", 0.3337, 0.5005, 0.0558], ["Si", 0.5003, 0.8336, 0.0547], ["Si", 0.4999, 0.3337, 0.0557], ["Si", 0.6673, 0.6671, 0.0553], ["Si", 0.8338, 0.9994, 0.0548], ["Si", 0.6652, 0.1659, 0.0552], ["Si", 0.8337, 0.5009, 0.0557], ["Si", 0.9996, 0.8352, 0.0553], ["Si", 0.9986, 0.333, 0.0543], ["C", 0.1667, 0.5, 0.0689], ["C", 0.3333, 0.8333, 0.0689], ["C", 0.1667, 1.0, 0.0689], ["C", 0.3333, 0.3333, 0.0689], ["C", 0.5, 0.6667, 0.0689], ["C", 0.5, 0.1667, 0.0689], ["C", 0.6667, 0.5, 0.0689], ["C", 0.8333, 0.8333, 0.0689], ["C", 0.6667, 1.0, 0.0689], ["C", 0.8333, 0.3333, 0.0689], ["C", 0.0, 0.6667, 0.0689], ["C", 0.0, 0.1667, 0.0689], ["Si", 0.1667, 0.5, 0.1105], ["Si", 0.3333, 0.8333, 0.1105], ["Si", 0.1667, 1.0, 0.1105], ["Si", 0.3333, 0.3333, 0.1105], ["Si", 0.5, 0.6667, 0.1105], ["Si", 0.5, 0.1667, 0.1105], ["Si", 0.6667, 0.5, 0.1105], ["Si", 0.8333, 0.8333, 0.1105], ["Si", 0.6667, 1.0, 0.1105], ["Si", 0.8333, 0.3333, 0.1105], ["Si", 0.0, 0.6667, 0.1105], ["Si", 0.0, 0.1667, 0.1105], ["C", 0.1667, 0.6667, 0.1243], ["C", 0.3333, 0.0, 0.1243], ["C", 0.1667, 0.1667, 0.1243], ["C", 0.3333, 0.5, 0.1243], ["C", 0.5, 0.8333, 0.1243], ["C", 0.5, 0.3333, 0.1243], ["C", 0.6667, 0.6667, 0.1243], ["C", 0.8333, 0.0, 0.1243], ["C", 0.6667, 0.1667, 0.1243], ["C", 0.8333, 0.5, 0.1243], ["C", 0.0, 0.8333, 0.1243], ["C", 0.0, 0.3333, 0.1243], ["Si", 0.1667, 0.6667, 0.1657], ["Si", 0.3333, 0.0, 0.1657], ["Si", 0.1667, 0.1667, 0.1657], ["Si", 0.3333, 0.5, 0.1657], ["Si", 0.5, 0.8333, 0.1657], ["Si", 0.5, 0.3333, 0.1657], ["Si", 0.6667, 0.6667, 0.1657], ["Si", 0.8333, 0.0, 0.1657], ["Si", 0.6667, 0.1667, 0.1657], ["Si", 0.8333, 0.5, 0.1657], ["Si", 0.0, 0.8333, 0.1657], ["Si", 0.0, 0.3333, 0.1657], ["C", 1.0, 0.5, 0.1794], ["C", 0.1667, 0.8333, 0.1794], ["C", 0.0, 0.0, 0.1794], ["C", 0.1667, 0.3333, 0.1794], ["C", 0.3333, 0.6667, 0.1794], ["C", 0.3333, 0.1667, 0.1794], ["C", 0.5, 0.5, 0.1794], ["C", 0.6667, 0.8333, 0.1794], ["C", 0.5, 1.0, 0.1794], ["C", 0.6667, 0.3333, 0.1794], ["C", 0.8333, 0.6667, 0.1794], ["C", 0.8333, 0.1667, 0.1794], ["Si", 1.0, 0.5, 0.221], ["Si", 0.1667, 0.8333, 0.221], ["Si", 0.0, 0.0, 0.221], ["Si", 0.1667, 0.3333, 0.221], ["Si", 0.3333, 0.6667, 0.221], ["Si", 0.3333, 0.1667, 0.221], ["Si", 0.5, 0.5, 0.221], ["Si", 0.6667, 0.8333, 0.221], ["Si", 0.5, 1.0, 0.221], ["Si", 0.6667, 0.3333, 0.221], ["Si", 0.8333, 0.6667, 0.221], ["Si", 0.8333, 0.1667, 0.221], ["C", 0.1667, 0.6667, 0.2348], ["C", 0.3333, 0.0, 0.2348], ["C", 0.1667, 0.1667, 0.2348], ["C", 0.3333, 0.5, 0.2348], ["C", 0.5, 0.8333, 0.2348], ["C", 0.5, 0.3333, 0.2348], ["C", 0.6667, 0.6667, 0.2348], ["C", 0.8333, 0.0, 0.2348], ["C", 0.6667, 0.1667, 0.2348], ["C", 0.8333, 0.5, 0.2348], ["C", 0.0, 0.8333, 0.2348], ["C", 0.0, 0.3333, 0.2348], ["H", 0.1667, 0.6667, 0.2583], ["H", 0.3333, 0.0, 0.2583], ["H", 0.1667, 0.1667, 0.2583], ["H", 0.3333, 0.5, 0.2583], ["H", 0.5, 0.8333, 0.2583], ["H", 0.5, 0.3333, 0.2583], ["H", 0.6667, 0.6667, 0.2583], ["H", 0.8333, 0.0, 0.2583], ["H", 0.6667, 0.1667, 0.2583], ["H", 0.8333, 0.5, 0.2583], ["H", 0.0, 0.8333, 0.2583], ["H", 0.0, 0.3333, 0.2583], ["N", 0.1867, 0.8734, 0.6397], ["Si", 0.6976, 0.1524, 0.7088], ["O", 0.4536, 0.9777, 0.9638], ["O", 0.0684, 0.7215, 0.9138], ["O", 0.2558, 0.5242, 0.736], ["O", 0.5474, 0.822, 0.7468], ["O", 0.8322, 0.2631, 0.8698], ["O", 0.67, 0.3461, 0.6357], ["N", 0.0705, 0.1178, 0.7285], ["O", 0.4826, 0.3521, 0.9125], ["O", 0.5871, 0.1815, 0.7264], ["O", 0.2913, 0.9842, 0.9148], ["O", 0.6874, 0.4599, 0.7696], ["Al", 0.3158, 0.3321, 0.8966], ["O", 0.8136, 0.1174, 0.8221], ["Si", 0.7793, 0.1361, 0.9314], ["O", 0.6033, 0.1516, 0.8021], ["O", 0.6574, 0.8609, 0.6383], ["Si", 0.3835, 0.5313, 0.7158], ["O", 0.1737, 0.1444, 0.6741], ["O", 0.3161, 0.4787, 0.9151], ["Si", 0.3318, 0.4986, 0.9492], ["O", 0.9251, 0.7431, 0.8222], ["O", 0.5194, 0.021, 0.6381], ["Si", 0.2198, 0.2137, 0.7084], ["Si", 0.09, 0.7912, 0.8294], ["Al", 0.5173, 0.6767, 0.6588], ["O", 0.5181, 0.3514, 0.8162], ["O", 0.8649, 0.6963, 0.6377], ["O", 0.7919, 0.4772, 0.914], ["O", 0.6728, 0.7187, 0.6824], ["Al", 0.6781, 0.6678, 0.947], ["Al", 0.5281, 0.9074, 0.8917], ["O", 0.3632, 0.1863, 0.6373], ["Al", 0.621, 0.8206, 0.7126], ["O", 0.7977, 0.502, 0.6835], ["O", 0.6816, 0.5343, 0.857], ["Si", 0.4099, 0.0934, 0.724], ["O", 0.0674, 0.866, 0.7541], ["Al", 0.0185, 0.8518, 0.6538], ["N", 0.3532, 0.1597, 0.9638], ["Si", 0.0399, 0.4916, 0.813], ["O", 0.757, 0.0923, 0.9662], ["Al", 0.3239, 0.3245, 0.6568], ["O", 0.8058, 0.8403, 0.8612], ["O", 0.836, 0.185, 0.7287], ["Si", 0.2437, 0.6007, 0.7655], ["Si", 0.0158, 0.0591, 0.9256], ["O", 0.3817, 0.6368, 0.7859], ["Si", 0.8003, 0.397, 0.6595], ["O", 0.3413, 0.8023, 0.8899], ["Si", 0.2073, 0.8767, 0.7686], ["O", 0.3327, 0.6404, 0.9639], ["O", 0.0179, 0.034, 0.962], ["Si", 0.6596, 0.1772, 0.8781], ["O", 0.3544, 0.2078, 0.7232], ["O", 0.9509, 0.4601, 0.6396], ["O", 0.5969, 0.2791, 0.8727], ["O", 0.4441, 0.6796, 0.6955], ["Al", 0.9593, 0.8801, 0.7287], ["O", 0.9827, 0.544, 0.9619], ["O", 0.1055, 0.6456, 0.8277], ["O", 0.2198, 0.7355, 0.7605], ["Si", 0.5163, 0.4641, 0.8389], ["Al", 0.7028, 0.0384, 0.6572], ["N", 0.6313, 0.0902, 0.9105], ["Al", 0.024, 0.1487, 0.6543], ["O", 0.8944, 0.0956, 0.6814], ["O", 0.6657, 0.8079, 0.964], ["O", 0.8538, 0.1543, 0.6337], ["O", 0.9922, 0.9906, 0.6346], ["O", 0.8767, 0.3104, 0.9371], ["Si", 0.6674, 0.5853, 0.7546], ["O", 0.4791, 0.4938, 0.6395], ["O", 0.2014, 0.8963, 0.8041], ["Si", 0.8273, 0.4239, 0.9427], ["O", 0.5187, 0.5378, 0.7349], ["Al", 0.7564, 0.7037, 0.8361], ["O", 0.7476, 0.237, 0.6765], ["O", 0.9229, 0.8915, 0.9135], ["O", 0.1496, 0.8561, 0.8625], ["O", 0.8006, 0.6748, 0.731], ["Si", 0.5491, 0.7619, 0.7792], ["Al", 0.6473, 0.4484, 0.8911], ["Si", 0.0147, 0.7213, 0.9471], ["O", 0.8105, 0.9212, 0.7259], ["O", 0.1957, 0.3561, 0.9649], ["Al", 0.6515, 0.335, 0.7985], ["O", 0.1658, 0.3114, 0.6359], ["Al", 0.3562, 0.0171, 0.6551], ["O", 0.8547, 0.3891, 0.8155], ["Si", 0.9133, 0.0939, 0.7175], ["O", 0.6405, 0.8466, 0.9023], ["O", 0.1673, 0.1687, 0.9104], ["Si", 0.6367, 0.0397, 0.8186], ["Si", 0.3191, 0.996, 0.9497], ["O", 0.9014, 0.11, 0.9176], ["O", 0.5682, 0.6258, 0.8264], ["O", 0.6737, 0.3544, 0.9642], ["Si", 0.8884, 0.2732, 0.8372], ["O", 0.3544, 0.0054, 0.7541], ["N", 0.849, 0.6824, 0.9619], ["Si", 0.2119, 0.8374, 0.8938], ["O", 0.5835, 0.0249, 0.8551], ["O", 0.3702, 0.0141, 0.6924], ["Al", 0.492, 0.3303, 0.9493], ["O", 0.9692, 0.8262, 0.6907], ["O", 0.6885, 0.6453, 0.909], ["Al", 0.7947, 0.6592, 0.6917], ["O", 0.0604, 0.3779, 0.8342], ["O", 0.0935, 0.4817, 0.781], ["O", 0.6709, 0.7087, 0.7769], ["N", 0.4966, 0.5017, 0.9626], ["N", 0.308, 0.3867, 0.6937], ["O", 0.3836, 0.3904, 0.8615], ["N", 0.1637, 0.8503, 0.9648], ["Si", 0.7672, 0.8123, 0.8947], ["O", 0.6288, 0.9842, 0.6941], ["O", 0.3712, 0.6703, 0.6379], ["O", 0.586, 0.8861, 0.8041]]}, "structure_after_r2scan": {"lattice_angstrom": [[9.228, 5.328, 0.0], [-9.228, 5.328, 0.0], [0.0, 0.0, 45.576]], "sites_fractional": [["Si", 0.9919, 0.4944, 0.6038], ["Si", 0.1718, 0.8383, 0.6032], ["Si", 0.999, 0.9955, 0.5982], ["Si", 0.1669, 0.3316, 0.5996], ["Si", 0.3377, 0.667, 0.6033], ["Si", 0.3387, 0.1684, 0.6006], ["Si", 0.4971, 0.4988, 0.6023], ["Si", 0.6659, 0.8389, 0.6018], ["Si", 0.5052, 0.0031, 0.601], ["Si", 0.6679, 0.3368, 0.6001], ["Si", 0.8385, 0.6712, 0.6023], ["Si", 0.8382, 0.1661, 0.5984], ["C", 0.1655, 0.6641, 0.591], ["C", 0.3387, 0.0023, 0.5875], ["C", 0.1687, 0.1651, 0.5869], ["C", 0.333, 0.499, 0.5875], ["C", 0.5, 0.8351, 0.5873], ["C", 0.5013, 0.3362, 0.5873], ["C", 0.6662, 0.6683, 0.5901], ["C", 0.833, 0.9976, 0.5858], ["C", 0.6706, 0.1694, 0.5873], ["C", 0.834, 0.5028, 0.5875], ["C", 0.0032, 0.8325, 0.5864], ["C", 0.0023, 0.3356, 0.5874], ["Si", 0.166, 0.6657, 0.5477], ["Si", 0.3342, 0.0001, 0.5462], ["Si", 0.1675, 0.1663, 0.5456], ["Si", 0.3333, 0.5, 0.5462], ["Si", 0.4997, 0.8336, 0.5462], ["Si", 0.5002, 0.3343, 0.546], ["Si", 0.6663, 0.6669, 0.547], ["Si", 0.8324, 0.9986, 0.5452], ["Si", 0.667, 0.1669, 0.5459], ["Si", 0.8342, 0.5012, 0.5463], ["Si", 0.0007, 0.8326, 0.5458], ["Si", 0.0008, 0.3348, 0.5459], ["C", 0.1667, 0.5, 0.5324], ["C", 0.3333, 0.8333, 0.5324], ["C", 0.1667, 1.0, 0.5324], ["C", 0.3333, 0.3333, 0.5324], ["C", 0.5, 0.6667, 0.5324], ["C", 0.5, 0.1667, 0.5324], ["C", 0.6667, 0.5, 0.5324], ["C", 0.8333, 0.8333, 0.5324], ["C", 0.6667, 1.0, 0.5324], ["C", 0.8333, 0.3333, 0.5324], ["C", 0.0, 0.6667, 0.5324], ["C", 0.0, 0.1667, 0.5324], ["Si", 0.1667, 0.5, 0.4908], ["Si", 0.3333, 0.8333, 0.4908], ["Si", 0.1667, 1.0, 0.4908], ["Si", 0.3333, 0.3333, 0.4908], ["Si", 0.5, 0.6667, 0.4908], ["Si", 0.5, 0.1667, 0.4908], ["Si", 0.6667, 0.5, 0.4908], ["Si", 0.8333, 0.8333, 0.4908], ["Si", 0.6667, 1.0, 0.4908], ["Si", 0.8333, 0.3333, 0.4908], ["Si", 0.0, 0.6667, 0.4908], ["Si", 0.0, 0.1667, 0.4908], ["C", 0.1667, 0.6667, 0.477], ["C", 0.3333, 0.0, 0.477], ["C", 0.1667, 0.1667, 0.477], ["C", 0.3333, 0.5, 0.477], ["C", 0.5, 0.8333, 0.477], ["C", 0.5, 0.3333, 0.477], ["C", 0.6667, 0.6667, 0.477], ["C", 0.8333, 0.0, 0.477], ["C", 0.6667, 0.1667, 0.477], ["C", 0.8333, 0.5, 0.477], ["C", 0.0, 0.8333, 0.477], ["C", 0.0, 0.3333, 0.477], ["Si", 0.1667, 0.6667, 0.4355], ["Si", 0.3333, 0.0, 0.4355], ["Si", 0.1667, 0.1667, 0.4355], ["Si", 0.3333, 0.5, 0.4355], ["Si", 0.5, 0.8333, 0.4355], ["Si", 0.5, 0.3333, 0.4355], ["Si", 0.6667, 0.6667, 0.4355], ["Si", 0.8333, 0.0, 0.4355], ["Si", 0.6667, 0.1667, 0.4355], ["Si", 0.8333, 0.5, 0.4355], ["Si", 0.0, 0.8333, 0.4355], ["Si", 0.0, 0.3333, 0.4355], ["C", 1.0, 0.5, 0.4219], ["C", 0.1667, 0.8333, 0.4219], ["C", 0.0, 0.0, 0.4219], ["C", 0.1667, 0.3333, 0.4219], ["C", 0.3333, 0.6667, 0.4219], ["C", 0.3333, 0.1667, 0.4219], ["C", 0.5, 0.5, 0.4219], ["C", 0.6667, 0.8333, 0.4219], ["C", 0.5, 1.0, 0.4219], ["C", 0.6667, 0.3333, 0.4219], ["C", 0.8333, 0.6667, 0.4219], ["C", 0.8333, 0.1667, 0.4219], ["Si", 1.0, 0.5, 0.3803], ["Si", 0.1667, 0.8333, 0.3803], ["Si", 0.0, 0.0, 0.3803], ["Si", 0.1667, 0.3333, 0.3803], ["Si", 0.3333, 0.6667, 0.3803], ["Si", 0.3333, 0.1667, 0.3803], ["Si", 0.5, 0.5, 0.3803], ["Si", 0.6667, 0.8333, 0.3803], ["Si", 0.5, 1.0, 0.3803], ["Si", 0.6667, 0.3333, 0.3803], ["Si", 0.8333, 0.6667, 0.3803], ["Si", 0.8333, 0.1667, 0.3803], ["C", 0.1667, 0.6667, 0.3665], ["C", 0.3333, 0.0, 0.3665], ["C", 0.1667, 0.1667, 0.3665], ["C", 0.3333, 0.5, 0.3665], ["C", 0.5, 0.8333, 0.3665], ["C", 0.5, 0.3333, 0.3665], ["C", 0.6667, 0.6667, 0.3665], ["C", 0.8333, 0.0, 0.3665], ["C", 0.6667, 0.1667, 0.3665], ["C", 0.8333, 0.5, 0.3665], ["C", 0.0, 0.8333, 0.3665], ["C", 0.0, 0.3333, 0.3665], ["H", 0.1667, 0.6667, 0.343], ["H", 0.3333, 0.0, 0.343], ["H", 0.1667, 0.1667, 0.343], ["H", 0.3333, 0.5, 0.343], ["H", 0.5, 0.8333, 0.343], ["H", 0.5, 0.3333, 0.343], ["H", 0.6667, 0.6667, 0.343], ["H", 0.8333, 0.0, 0.343], ["H", 0.6667, 0.1667, 0.343], ["H", 0.8333, 0.5, 0.343], ["H", 0.0, 0.8333, 0.343], ["H", 0.0, 0.3333, 0.343], ["Si", 0.9987, 0.5056, 0.9998], ["Si", 0.165, 0.8372, 0.002], ["Si", 0.0024, 0.0067, 0.9977], ["Si", 0.169, 0.3348, 0.0002], ["Si", 0.3344, 0.6648, 0.9997], ["Si", 0.3333, 0.164, 0.0007], ["Si", 0.4995, 0.5023, 0.0015], ["Si", 0.6671, 0.8311, 0.9987], ["Si", 0.491, 0.9947, 0.9991], ["Si", 0.6672, 0.3353, 0.0022], ["Si", 0.8368, 0.6723, 0.9999], ["Si", 0.8191, 0.1528, 0.999], ["C", 0.1669, 0.6671, 0.013], ["C", 0.3315, 0.999, 0.0156], ["C", 0.1674, 0.1682, 0.0136], ["C", 0.3327, 0.5007, 0.0152], ["C", 0.5002, 0.8333, 0.0127], ["C", 0.5, 0.3345, 0.014], ["C", 0.6677, 0.6662, 0.0142], ["C", 0.8335, 0.9978, 0.0135], ["C", 0.6605, 0.1649, 0.0133], ["C", 0.8338, 0.502, 0.0142], ["C", 0.9991, 0.838, 0.0142], ["C", 0.9942, 0.331, 0.0101], ["Si", 0.1668, 0.6664, 0.0551], ["Si", 0.3329, 0.9998, 0.0559], ["Si", 0.1665, 0.1664, 0.0549], ["Si", 0.3337, 0.5003, 0.0557], ["Si", 0.5002, 0.8334, 0.0546], ["Si", 0.4998, 0.3335, 0.0555], ["Si", 0.6673, 0.6669, 0.0553], ["Si", 0.8337, 0.9991, 0.0547], ["Si", 0.665, 0.1657, 0.0551], ["Si", 0.8335, 0.5006, 0.0555], ["Si", 0.9994, 0.835, 0.0552], ["Si", 0.9984, 0.3327, 0.0542], ["C", 0.1667, 0.5, 0.0689], ["C", 0.3333, 0.8333, 0.0689], ["C", 0.1667, 1.0, 0.0689], ["C", 0.3333, 0.3333, 0.0689], ["C", 0.5, 0.6667, 0.0689], ["C", 0.5, 0.1667, 0.0689], ["C", 0.6667, 0.5, 0.0689], ["C", 0.8333, 0.8333, 0.0689], ["C", 0.6667, 1.0, 0.0689], ["C", 0.8333, 0.3333, 0.0689], ["C", 0.0, 0.6667, 0.0689], ["C", 0.0, 0.1667, 0.0689], ["Si", 0.1667, 0.5, 0.1105], ["Si", 0.3333, 0.8333, 0.1105], ["Si", 0.1667, 1.0, 0.1105], ["Si", 0.3333, 0.3333, 0.1105], ["Si", 0.5, 0.6667, 0.1105], ["Si", 0.5, 0.1667, 0.1105], ["Si", 0.6667, 0.5, 0.1105], ["Si", 0.8333, 0.8333, 0.1105], ["Si", 0.6667, 1.0, 0.1105], ["Si", 0.8333, 0.3333, 0.1105], ["Si", 0.0, 0.6667, 0.1105], ["Si", 0.0, 0.1667, 0.1105], ["C", 0.1667, 0.6667, 0.1243], ["C", 0.3333, 0.0, 0.1243], ["C", 0.1667, 0.1667, 0.1243], ["C", 0.3333, 0.5, 0.1243], ["C", 0.5, 0.8333, 0.1243], ["C", 0.5, 0.3333, 0.1243], ["C", 0.6667, 0.6667, 0.1243], ["C", 0.8333, 0.0, 0.1243], ["C", 0.6667, 0.1667, 0.1243], ["C", 0.8333, 0.5, 0.1243], ["C", 0.0, 0.8333, 0.1243], ["C", 0.0, 0.3333, 0.1243], ["Si", 0.1667, 0.6667, 0.1657], ["Si", 0.3333, 0.0, 0.1657], ["Si", 0.1667, 0.1667, 0.1657], ["Si", 0.3333, 0.5, 0.1657], ["Si", 0.5, 0.8333, 0.1657], ["Si", 0.5, 0.3333, 0.1657], ["Si", 0.6667, 0.6667, 0.1657], ["Si", 0.8333, 0.0, 0.1657], ["Si", 0.6667, 0.1667, 0.1657], ["Si", 0.8333, 0.5, 0.1657], ["Si", 0.0, 0.8333, 0.1657], ["Si", 0.0, 0.3333, 0.1657], ["C", 1.0, 0.5, 0.1794], ["C", 0.1667, 0.8333, 0.1794], ["C", 0.0, 0.0, 0.1794], ["C", 0.1667, 0.3333, 0.1794], ["C", 0.3333, 0.6667, 0.1794], ["C", 0.3333, 0.1667, 0.1794], ["C", 0.5, 0.5, 0.1794], ["C", 0.6667, 0.8333, 0.1794], ["C", 0.5, 1.0, 0.1794], ["C", 0.6667, 0.3333, 0.1794], ["C", 0.8333, 0.6667, 0.1794], ["C", 0.8333, 0.1667, 0.1794], ["Si", 1.0, 0.5, 0.221], ["Si", 0.1667, 0.8333, 0.221], ["Si", 0.0, 0.0, 0.221], ["Si", 0.1667, 0.3333, 0.221], ["Si", 0.3333, 0.6667, 0.221], ["Si", 0.3333, 0.1667, 0.221], ["Si", 0.5, 0.5, 0.221], ["Si", 0.6667, 0.8333, 0.221], ["Si", 0.5, 1.0, 0.221], ["Si", 0.6667, 0.3333, 0.221], ["Si", 0.8333, 0.6667, 0.221], ["Si", 0.8333, 0.1667, 0.221], ["C", 0.1667, 0.6667, 0.2348], ["C", 0.3333, 0.0, 0.2348], ["C", 0.1667, 0.1667, 0.2348], ["C", 0.3333, 0.5, 0.2348], ["C", 0.5, 0.8333, 0.2348], ["C", 0.5, 0.3333, 0.2348], ["C", 0.6667, 0.6667, 0.2348], ["C", 0.8333, 0.0, 0.2348], ["C", 0.6667, 0.1667, 0.2348], ["C", 0.8333, 0.5, 0.2348], ["C", 0.0, 0.8333, 0.2348], ["C", 0.0, 0.3333, 0.2348], ["H", 0.1667, 0.6667, 0.2583], ["H", 0.3333, 0.0, 0.2583], ["H", 0.1667, 0.1667, 0.2583], ["H", 0.3333, 0.5, 0.2583], ["H", 0.5, 0.8333, 0.2583], ["H", 0.5, 0.3333, 0.2583], ["H", 0.6667, 0.6667, 0.2583], ["H", 0.8333, 0.0, 0.2583], ["H", 0.6667, 0.1667, 0.2583], ["H", 0.8333, 0.5, 0.2583], ["H", 0.0, 0.8333, 0.2583], ["H", 0.0, 0.3333, 0.2583], ["N", 0.1832, 0.8713, 0.6395], ["Si", 0.6932, 0.1487, 0.7086], ["O", 0.4506, 0.9735, 0.9639], ["O", 0.0675, 0.7181, 0.9138], ["O", 0.2518, 0.5169, 0.736], ["O", 0.5387, 0.814, 0.7468], ["O", 0.8297, 0.2565, 0.8697], ["O", 0.6677, 0.3441, 0.6358], ["N", 0.063, 0.1082, 0.7282], ["O", 0.4829, 0.3505, 0.9125], ["O", 0.5829, 0.1788, 0.726], ["O", 0.2899, 0.9803, 0.9146], ["O", 0.6818, 0.453, 0.7693], ["Al", 0.3162, 0.3306, 0.8965], ["O", 0.8084, 0.1097, 0.822], ["Si", 0.7777, 0.1332, 0.9314], ["O", 0.599, 0.1461, 0.8024], ["O", 0.6552, 0.857, 0.6383], ["Si", 0.379, 0.5249, 0.7156], ["O", 0.1688, 0.1383, 0.6741], ["O", 0.3166, 0.4772, 0.9152], ["Si", 0.3318, 0.4972, 0.9492], ["O", 0.9239, 0.7358, 0.8222], ["O", 0.5164, 0.0178, 0.638], ["Si", 0.2138, 0.2067, 0.7085], ["Si", 0.0891, 0.7847, 0.8291], ["Al", 0.5125, 0.6714, 0.6588], ["O", 0.5147, 0.3465, 0.8162], ["O", 0.8643, 0.6934, 0.6375], ["O", 0.7921, 0.4748, 0.9139], ["O", 0.6663, 0.7112, 0.6826], ["Al", 0.6776, 0.667, 0.9468], ["Al", 0.5269, 0.9023, 0.8917], ["O", 0.3603, 0.1823, 0.6372], ["Al", 0.6136, 0.8143, 0.7128], ["O", 0.7949, 0.4992, 0.6835], ["O", 0.6806, 0.5286, 0.8569], ["Si", 0.4054, 0.088, 0.7239], ["O", 0.0648, 0.8603, 0.7535], ["Al", 0.0153, 0.8488, 0.654], ["N", 0.3539, 0.1575, 0.9636], ["Si", 0.036, 0.4842, 0.8129], ["O", 0.7568, 0.0905, 0.9663], ["Al", 0.3193, 0.3182, 0.6569], ["O", 0.8075, 0.8358, 0.8611], ["O", 0.83, 0.1786, 0.7287], ["Si", 0.2387, 0.5931, 0.7654], ["Si", 0.0154, 0.0578, 0.9258], ["O", 0.3759, 0.6291, 0.7861], ["Si", 0.7982, 0.3946, 0.6594], ["O", 0.34, 0.796, 0.8906], ["Si", 0.2039, 0.8694, 0.7682], ["O", 0.332, 0.6382, 0.9639], ["O", 0.0169, 0.0338, 0.9622], ["Si", 0.6574, 0.1717, 0.8781], ["O", 0.3476, 0.2002, 0.7235], ["O", 0.9479, 0.457, 0.6394], ["O", 0.5949, 0.2738, 0.873], ["O", 0.4382, 0.6735, 0.6953], ["Al", 0.9555, 0.8769, 0.7288], ["O", 0.9816, 0.5422, 0.962], ["O", 0.1038, 0.6385, 0.8276], ["O", 0.2151, 0.7277, 0.76], ["Si", 0.5151, 0.4603, 0.8388], ["Al", 0.7008, 0.0332, 0.6573], ["N", 0.6295, 0.0855, 0.9106], ["Al", 0.0194, 0.1439, 0.6545], ["O", 0.8878, 0.0877, 0.6813], ["O", 0.665, 0.8059, 0.964], ["O", 0.8509, 0.1507, 0.6338], ["O", 0.9882, 0.987, 0.6345], ["O", 0.8753, 0.3076, 0.9371], ["Si", 0.6625, 0.5793, 0.7544], ["O", 0.4746, 0.489, 0.6393], ["O", 0.1995, 0.8891, 0.8037], ["Si", 0.8274, 0.4221, 0.9427], ["O", 0.5145, 0.5313, 0.7344], ["Al", 0.7563, 0.6981, 0.8363], ["O", 0.7463, 0.2353, 0.6765], ["O", 0.9234, 0.8897, 0.9137], ["O", 0.1499, 0.8504, 0.8623], ["O", 0.7966, 0.6705, 0.7311], ["Si", 0.5428, 0.7549, 0.7793], ["Al", 0.6471, 0.4438, 0.8909], ["Si", 0.0127, 0.7201, 0.9467], ["O", 0.8022, 0.9142, 0.7258], ["O", 0.1961, 0.3546, 0.9649], ["Al", 0.6473, 0.3293, 0.7984], ["O", 0.162, 0.3065, 0.636], ["Al", 0.353, 0.0125, 0.6549], ["O", 0.8509, 0.3827, 0.8155], ["Si", 0.906, 0.0862, 0.7176], ["O", 0.6406, 0.8425, 0.902], ["O", 0.1671, 0.1676, 0.9106], ["Si", 0.6313, 0.0329, 0.8187], ["Si", 0.3176, 0.9932, 0.9496], ["O", 0.9001, 0.1074, 0.9176], ["O", 0.5684, 0.622, 0.8264], ["O", 0.6736, 0.3538, 0.9642], ["Si", 0.8844, 0.2659, 0.8369], ["O", 0.3519, 0.9978, 0.7537], ["N", 0.8476, 0.68, 0.9619], ["Si", 0.2116, 0.8328, 0.8936], ["O", 0.5797, 0.0186, 0.8554], ["O", 0.3673, 0.0105, 0.6921], ["Al", 0.4912, 0.3282, 0.9491], ["O", 0.9637, 0.8223, 0.6907], ["O", 0.6892, 0.6423, 0.909], ["Al", 0.791, 0.6556, 0.692], ["O", 0.0563, 0.3699, 0.8339], ["O", 0.0881, 0.4741, 0.7808], ["O", 0.665, 0.7024, 0.7765], ["N", 0.4953, 0.4997, 0.9626], ["N", 0.3033, 0.3799, 0.6936], ["O", 0.3823, 0.388, 0.8615], ["N", 0.1616, 0.8488, 0.9645], ["Si", 0.768, 0.809, 0.8946], ["O", 0.6238, 0.9806, 0.694], ["O", 0.3691, 0.6678, 0.6377], ["O", 0.5798, 0.8794, 0.8041]]}, "definitions": "The barrier for holes is the channel's valence edge less the insulator's, and that for electrons is the insulator's conduction edge less the channel's. By our own rule, the glass's valence edge passes over one filled level for every 20 anions, which in oxides usually puts it 0.2 to 0.7 eV under the highest, and with nitrogen can put it further. Its conduction edge passes over up to as many empty levels that are spread over fewer than ten atoms.", "run_times": ["r²SCAN and HSE06 on the channel's crystal (8 atoms): 8 s on 16 vCPUs (Intel Xeon).", "melt, quench and vibrations of the glass with PET-MAD, 6 runs (122 atoms): 3,260 to 3,949 s each on 4 vCPUs (AMD EPYC).", "r²SCAN relaxation of the glass in the DFT code, 6 runs (122 atoms): 110 to 464 s each on 16 vCPUs (AMD EPYC, Intel Xeon).", "levels of the glass in the DFT code, once with HSE06 and twice with dielectric-dependent PBE0, 6 runs (122 atoms): 209 to 330 s each on 16 vCPUs (AMD EPYC, Intel Xeon).", "melt and quench of the insulator on the channel with PET-MAD, 10 runs (288 atoms): 616 to 1,134 s each on 16 vCPUs (Intel Xeon).", "r²SCAN relaxation of the stack in the DFT code, 10 runs (384 atoms): 142 to 555 s each on 16 vCPUs (AMD EPYC, Intel Xeon)."]}